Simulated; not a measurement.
{"formula": "C13H8BrI2NO", "space_group": "P-1", "property": "Bader charges", "method": {"name": "r²SCAN+rVV10, with Bader's analysis of the density", "program": "our DFT code", "known_error": "In our tests on over 100 crystals, our DFT code's and VASP's mean charges of an element differed by 0.01 e in the median, and by about 0.3 e at most, in perchlorates, where our DFT code's match a calculation with all the electrons."}, "notes": ["Sites are numbered by element in the order of the structure's list, and are given only where an element's atoms differ by 0.05 e or more.", "A Bader charge is not an oxidation state: in a salt it's usually smaller, and in an alloy it also counts how the atoms share the space.", "Our own script averages the atoms' charges, and gives any maximum of the density on a bond between two like atoms of a non-metal or metalloid to those atoms.", "The values leave out spin–orbit coupling.", "The remaining notes are on the crystal's structure and ground state.", "In a crystal of molecules, the gap in r²SCAN+rVV10 was typically 35 to 45% narrower than by G₀W₀ in our tests."], "structure": {"cell": {"a": 7.764, "b": 8.848, "c": 11.212, "alpha": 90.6, "beta": 101.97, "gamma": 113.77}, "sites": [["C", "2i", 0.0055, 0.0928, 0.167], ["C", "2i", 0.0392, 0.3213, 0.3515], ["C", "2i", 0.0665, 0.8481, 0.6427], ["C", "2i", 0.0817, 0.9619, 0.7364], ["C", "2i", 0.107, 0.2621, 0.1629], ["C", "2i", 0.1251, 0.3779, 0.2544], ["C", "2i", 0.2655, 0.041, 0.531], ["C", "2i", 0.3191, 0.9495, 0.3372], ["C", "2i", 0.3506, 0.0786, 0.4265], ["C", "2i", 0.4089, 0.9918, 0.2387], ["C", "2i", 0.4524, 0.7193, 0.6865], ["C", "2i", 0.466, 0.2437, 0.4136], ["C", "2i", 0.4786, 0.8444, 0.7742], ["H", "2i", -0.0062, 0.003, 0.0961], ["H", "2i", 0.0515, 0.4093, 0.4242], ["H", "2i", 0.1608, 0.0944, 0.7354], ["H", "2i", 0.1604, 0.7943, 0.4254], ["H", "2i", 0.2025, 0.5097, 0.2502], ["H", "2i", 0.3047, 0.1457, 0.5992], ["H", "2i", 0.4115, 0.8151, 0.8514], ["H", "2i", 0.4877, 0.3402, 0.4829], ["O", "2i", 0.2088, 0.7924, 0.3471], ["N", "2i", 0.1503, 0.8909, 0.5421], ["I", "2i", 0.287, 0.4719, 0.7095], ["I", "2i", 0.3705, 0.7991, 0.1123], ["Br", "2i", 0.2218, 0.335, 0.0279]], "relaxed_in": "r²SCAN+rVV10", "starting_structure": "a measured one from the Crystallography Open Database"}, "values": {"mean_charges_e": {"C": 0.09, "H": 0.14, "O": -1.22, "N": -1.34, "I": 0.13, "Br": -0.1}, "charges_of_unlike_sites_e": {"C1": 0.02, "C2": -0.02, "C3": 0.42, "C4": -0.03, "C5": -0.12, "C6": 0.01, "C7": 0.68, "C8": 0.67, "C9": 0.01, "C10": -0.24, "C11": -0.24, "C12": 0.02, "C13": 0.04, "H1": 0.08, "H2": 0.06, "H3": 0.05, "H4": 0.63, "H5": 0.11, "H6": 0.07, "H7": 0.09, "H8": 0.07}, "mean_basin_volumes_Å3": {"C": 10.0, "H": 6.1, "O": 17.3, "N": 14.2, "I": 46.1, "Br": 37.4}}, "ground_state": {"method": "r²SCAN+rVV10", "program": "our DFT code", "energy_above_hull_meV_per_atom": 302, "magnetic_order": "none"}, "notes_on_the_results": {"notes": ["The remaining notes are on the crystal's structure and ground state.", "Its volume ends 6% smaller than in the measured structure from which it began. The calculation leaves out thermal and zero-point expansion."]}, "run_times": {"this_property": ["Our DFT code, r²SCAN+rVV10 single point with Bader charges (52 atoms, 60 k-points): 67 s on 16 vCPUs (Intel Xeon)."]}}